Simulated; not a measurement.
{"formula": "Ni2CoO2(BO3)", "space_group": "Pbam", "property": "Bader charges", "method": {"name": "r²SCAN+U (U = 2.4 eV on Ni and 2.3 eV on Co), with Bader's analysis of the density", "program": "our DFT code", "known_error": "In our tests on over 100 crystals, our DFT code's and VASP's mean charges of an element differed by 0.01 e in the median, and by about 0.3 e at most, in perchlorates, where our DFT code's match a calculation with all the electrons."}, "notes": ["Sites are numbered by element in the order of the structure's list, and are given only where an element's atoms differ by 0.05 e or more.", "A Bader charge is not an oxidation state: in a salt it's usually smaller, and in an alloy it also counts how the atoms share the space.", "Our own script averages the atoms' charges, and gives any maximum of the density on a bond between two like atoms of a non-metal or metalloid to those atoms.", "The remaining notes are on the crystal's structure and ground state.", "In our tests on oxides of divalent Mn or Ni, the gap in r²SCAN with a U was mostly too narrow, by up to 1.8 eV.", "r²SCAN+U can choose the wrong magnetic order, or give one to a crystal that really has none."], "structure": {"cell": {"a": 9.183, "b": 11.96, "c": 2.932}, "sites": [["Ni", "2a", 0, 0, 0], ["Ni", "2d", 0, 0.5, 0.5], ["Ni", "4g", 0.0031, 0.2795, 0], ["Co", "4h", 0.2412, 0.8876, 0.5], ["B", "4h", 0.233, 0.1391, 0.5], ["O", "4g", 0.1136, 0.8573, 0], ["O", "4g", 0.1239, 0.4212, 0], ["O", "4h", 0.1185, 0.6404, 0.5], ["O", "4h", 0.1552, 0.0397, 0.5], ["O", "4h", 0.1586, 0.2392, 0.5]], "relaxed_in": "r²SCAN+U (U = 2.4 eV on Ni and 2.3 eV on Co)", "starting_structure": "a guess, made by putting other elements into another crystal's structure, and relaxing or resizing it with learned potentials"}, "values": {"mean_charges_e": {"Ni": 1.35, "Co": 1.55, "B": 2.41, "O": -1.33}, "charges_of_unlike_sites_e": {"O1": -1.11, "O2": -1.18, "O3": -1.48, "O4": -1.44, "O5": -1.44}, "mean_basin_volumes_Å3": {"Ni": 8.4, "Co": 7.4, "B": 1.5, "O": 10.9}}, "ground_state": {"method": "r²SCAN+U", "program": "our DFT code", "energy_above_hull_meV_per_atom": 0, "magnetic_order": "ferrimagnetic"}, "run_times": {"this_property": ["Our DFT code, r²SCAN+U single point with Bader charges (36 atoms, 120 k-points, spin-polarised): 2.1 min on 16 vCPUs (AMD EPYC)."]}}